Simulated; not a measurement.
{"formula": "Ba2Ca2As2O", "space_group": "I4/mmm", "property": "lattice thermal conductivity", "of": {"temperature_K": 600}, "method": {"name": "the phonons' Boltzmann equation with three-phonon, four-phonon and isotope scattering, and wave-like tunnelling between branches, on forces from r²SCAN+rVV10", "program": "The DFT code, phono3py 4.13 and FourPhonon 1.3, with our own scripts for the force constants", "known_error": "In our test of r²SCAN near 300 K on 7 crystals with such strongly damped phonons, it was typically a factor of 1.4 from the measured value, and mostly too low."}, "notes": ["The crystal is taken as perfectly ordered, and any mixing of its elements on one kind of site, as in a solid solution, would usually lower the conductivity, and greatly if their masses differ widely.", "The conductivity is a mean over directions, for the perfect lattice as it is at 0 K, whether or not that survives to this temperature.", "The force constants were fitted to the forces in 98 randomly displaced supercells, with Born charges found by perturbation theory with r²SCAN.", "The strongest bonds set the cubic forces' share, which says little of a loosely held atom.", "The carriers' medians are weighted by the heat that each mode carries, and that of the free path needn't be the product of the other two. These medians follow whichever modes still carry the heat, so more scattering can raise them.", "The carriers' speed along a direction is only its part that way, and the figures that name no direction are of the mean.", "Branches are counted from the lowest at each wavevector.", "The phonons' mesh has 1,350 wavevectors, and a listed mode's share of the heat is that of all its equivalent wavevectors together. The modes nearest Γ also stand for the longer waves that the mesh misses, so their shares, and those of the lowest frequencies, depend on the mesh.", "Tunnelling between branches is in the conductivity, and is left out of the shares of the heat and of the medians.", "Wavevectors q are in the reciprocal axes of the conventional cell."], "caution": "Some of these results are doubtful; see the notes after them.", "values": {"conductivity_W_per_m_K": 1.8, "conductivity_by_axis_W_per_m_K": {"a": 2.2, "b": 2.2, "c": 1.0}, "isotopically_pure_conductivity_W_per_m_K": 1.8, "conductivity_in_100_nm_grains_W_per_m_K": 1.3, "conductivity_by_axis_within_one_100_nm_grain_W_per_m_K": {"a": 1.6, "b": 1.6, "c": 0.69}, "frequency_below_which_heat_is_carried_in_100_nm_grains_cm-1": {"50%": 61, "90%": 275}, "percent_of_heat_by_the_lowest_three_branches_in_100_nm_grains": 56, "lattice_thermal_diffusivity_mm2_per_s": 1.2, "isochoric_heat_capacity_MJ_per_m3_K": 1.53, "heat_carriers": {"median_free_path_nm": 18, "median_speed_km_per_s": 2.4, "median_lifetime_ps": 5.6, "percent_of_heat_capacity_that_carries_half_the_heat": 0.9}, "heat_carriers_along_the_best_direction": {"median_speed_km_per_s": 1.9, "median_lifetime_ps": 4.9, "percent_of_heat_capacity_that_carries_half_the_heat": 0.85}, "heat_carriers_along_the_worst_direction": {"median_speed_km_per_s": 1.7, "median_lifetime_ps": 13, "percent_of_heat_capacity_that_carries_half_the_heat": 0.13}, "frequency_below_which_heat_is_carried_cm-1": {"50%": 43, "90%": 224}, "percent_of_heat_by_frequency_cm-1": {"0 to 50": 55, "50 to 100": 22, "100 to 150": 7, "150 to 200": 4, "200 to 250": 4, "250 to 300": 4, "over 300": 4}, "percent_of_heat_by_branch": {"1": 27, "2": 20, "3": 20, "4": 3, "5": 5, "6": 2, "7 to 21": 23}, "modes_that_carry_the_most_heat": [{"branch": 3, "at": "q = (1/15, 0, 0)", "equivalent_wavevectors": 4, "frequency_cm-1": 23, "speed_km_per_s": 4.6, "lifetime_ps": 46, "percent_of_heat": 6.1}, {"branch": 1, "at": "q = (1/15, 0, 0)", "equivalent_wavevectors": 4, "frequency_cm-1": 11, "speed_km_per_s": 2.4, "lifetime_ps": 140, "percent_of_heat": 4.8}, {"branch": 1, "at": "q = (1/15, 0, 1/3)", "equivalent_wavevectors": 8, "frequency_cm-1": 22, "speed_km_per_s": 2.8, "lifetime_ps": 34, "percent_of_heat": 3.8}, {"branch": 2, "at": "q = (1/15, 0, 0)", "equivalent_wavevectors": 4, "frequency_cm-1": 16, "speed_km_per_s": 3.3, "lifetime_ps": 44, "percent_of_heat": 2.9}, {"branch": 3, "at": "q = (1/15, 0, 1/3)", "equivalent_wavevectors": 8, "frequency_cm-1": 34, "speed_km_per_s": 4.0, "lifetime_ps": 11, "percent_of_heat": 2.4}, {"branch": 2, "at": "q = (1/15, 0, 1/3)", "equivalent_wavevectors": 8, "frequency_cm-1": 22, "speed_km_per_s": 2.7, "lifetime_ps": 24, "percent_of_heat": 2.4}, {"branch": 2, "at": "q = (0, 0, 1/3)", "equivalent_wavevectors": 2, "frequency_cm-1": 15, "speed_km_per_s": 2.2, "lifetime_ps": 88, "percent_of_heat": 1.9}, {"branch": 1, "at": "q = (0, 0, 1/3)", "equivalent_wavevectors": 2, "frequency_cm-1": 15, "speed_km_per_s": 2.2, "lifetime_ps": 88, "percent_of_heat": 1.9}], "heat_capacity_weighted_anharmonic_linewidth_percent_of_frequency": 4.3, "cubic_forces_at_classical_thermal_displacements_percent_of_harmonic": 22, "four_phonon_percent_of_heat_carrying_phonons_scattering": 13, "tunnelling_percent_of_conductivity": 8}, "structure": {"cell": {"a": 4.692, "c": 16.899}, "sites": [["Ba", "4e", 0, 0, 0.1691], ["Ca", "4c", 0, 0.5, 0], ["As", "4e", 0, 0, 0.375], ["O", "2a", 0, 0, 0]], "relaxed_in": "r²SCAN+rVV10", "starting_structure": "a calculated one, made by putting other elements into a structure from the Materials Project or the Crystallography Open Database and relaxing it with the learned potential PET-OMat"}, "ground_state": {"method": "r²SCAN+rVV10", "program": "dft", "energy_above_hull_meV_per_atom": 0, "magnetic_order": "none"}, "notes_on_the_results": {"notes": ["The conductivity would be 19% higher without four-phonon scattering, and 1% lower in the relaxation-time approximation.", "Our own correction for the longest sound waves, which phono3py's mesh samples poorly, gives 12% of the conductivity.", "The grains' walls are taken to scatter every phonon. The conductivity in grains includes 0.14 W/(m K) of tunnelling, which was calculated again with the walls' scattering added to the modes' widths. The values by axis within one grain include tunnelling.", "Tunnelling isn't calculated again for the mean values without four-phonon scattering and with one isotope of each element, but is held at 0.14 W/(m K).", "By the fitted force constants, the lowest optical mode at Γ is 69 cm⁻¹, moving the atoms mostly perpendicular to c, with 79% of its kinetic energy on Ba and 21% on As; and the lowest mode of the waves that double the cell, at the zone-boundary point q = (0, 0, 1), is 34 cm⁻¹, moving the atoms mostly perpendicular to c, with 42% of its kinetic energy on Ba, 36% on As and 19% on Ca. Under 40 cm⁻¹ the fit can be off by tens of cm⁻¹, and can hide a weak instability. A mode can be low because its atoms are heavy, so these shares needn't show which atom is held most loosely.", "At 600 K its phonons are strongly damped. Heat then also shifts their frequencies, which is left out, and can change the value by a third or more.", "A separate calculation of its harmonic spectrum, by frozen waves, found no imaginary mode at its own wavevectors.", "The remaining notes are on the crystal's structure and ground state.", "At its size, the gap in r²SCAN+rVV10 is typically 20 to 40% too narrow, by our tests, and can be under half the real one."]}, "run_times": {"this_property": ["Drawing of randomly displaced supercells: 1 s on 4 vCPUs (AMD EPYC).", "r²SCAN+rVV10 single point, 60 runs: from 7 s (35 atoms, 6 k-points) to 23 s (35 atoms, 3×3×3 k-mesh) on 16 vCPUs, summing to 11 min.", "r²SCAN+rVV10 single point, 42 runs: from 13 s (21 atoms, 12 k-points) to 25 s (28 atoms, 8 k-points) on 4 vCPUs (AMD EPYC), summing to 14 min.", "r²SCAN DFPT permittivity and Born charges with their ground state (7 atoms, 243 k-points, 576-point k-mesh for the density and further k-points of its own for the field's response): 33 s on 16 vCPUs (AMD EPYC).", "phono3py and FourPhonon, phonon Boltzmann transport with three-phonon scattering and randomly sampled four-phonon processes, after a fit of force constants to given forces (7 atoms, 1,350 three-phonon q-points): 2.7 min on 16 vCPUs (Intel Xeon).", "Together these used 4.7 vCPU-hours."]}}